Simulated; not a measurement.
{"formula": "ReS2O9Cl", "space_group": "P-1", "property": "electric field gradients and quadrupole couplings", "method": {"name": "r²SCAN+rVV10", "program": "dft", "known_error": "In our tests on 74 crystals, 83 quadrupole couplings of various elements lay typically 10% from the measured ones, and within 25% four times in five, though small ones can be far off."}, "notes": ["The gradients are for atoms at rest. Vzz is the tensor's principal value of largest size. A coupling is the size of eQVzz/h, for the isotope's tabulated quadrupole moment Q (Stone, IAEA, INDC(NDS)-0833, 2021). A site's number counts its element's sites in the structure's order. The gradients are calculated with harder PAW data than usual, which can change the gradients at elements other than Re by about a tenth.", "Spin–orbit coupling is left out, which can move the gradients at and beside Re. In our tests it moved some heavy elements' by next to nothing, and Bi's in Bi₂Se₃ by over half.", "The remaining notes are on the crystal's structure and ground state.", "In a crystal of molecules, the gap in r²SCAN+rVV10 was typically 35 to 45% narrower than by G₀W₀ in our tests."], "caution": "Some of these results are doubtful; see the notes after them.", "structure": {"cell": {"a": 7.004, "b": 7.613, "c": 7.913, "alpha": 89.09, "beta": 79.83, "gamma": 67.65}, "sites": [["Re", "2i", 0.2348, 0.2967, 0.1928], ["S", "2i", 0.0913, 0.2617, 0.6279], ["S", "2i", 0.3482, 0.6519, 0.2774], ["Cl", "2i", -0.0078, 0.1783, 0.1811], ["O", "2i", 0.0323, 0.466, 0.67], ["O", "2i", 0.1231, 0.754, 0.4098], ["O", "2i", 0.1659, 0.1396, 0.7586], ["O", "2i", 0.223, 0.2052, 0.457], ["O", "2i", 0.2227, 0.4103, 0.0091], ["O", "2i", 0.319, 0.715, 0.1102], ["O", "2i", 0.3782, 0.4413, 0.2894], ["O", "2i", 0.4535, 0.1005, 0.1448], ["O", "2i", 0.4925, 0.6856, 0.3635]], "relaxed_in": "r²SCAN+rVV10", "starting_structure": "a calculated one from the Materials Project"}, "values": {"sites": {"Re": {"Vzz_1e21_V_per_m2": -12.8, "asymmetry": 0.84, "Vzz_axis": "at 37° to its shortest bond (to O)", "isotope": "187Re", "quadrupole_coupling_size_MHz": 599, "highest_NQR_line_MHz": 163}, "S1": {"Vzz_1e21_V_per_m2": 7.5, "asymmetry": 0.82, "isotope": "33S", "quadrupole_coupling_size_MHz": 12.6, "highest_NQR_line_MHz": 6.96}, "S2": {"Vzz_1e21_V_per_m2": -9.88, "asymmetry": 0.69, "isotope": "33S", "quadrupole_coupling_size_MHz": 16.6, "highest_NQR_line_MHz": 8.92}, "Cl": {"Vzz_1e21_V_per_m2": 17.5, "asymmetry": 0.19, "isotope": "35Cl", "quadrupole_coupling_size_MHz": 34.6, "highest_NQR_line_MHz": 17.4}, "O1": {"Vzz_1e21_V_per_m2": 14.5, "asymmetry": 0.34, "isotope": "17O", "quadrupole_coupling_size_MHz": 9.0, "highest_NQR_line_MHz": 2.64}, "O2": {"Vzz_1e21_V_per_m2": 16.5, "asymmetry": 0.83, "isotope": "17O", "quadrupole_coupling_size_MHz": 10.2, "highest_NQR_line_MHz": 2.77}, "O3": {"Vzz_1e21_V_per_m2": 11.5, "asymmetry": 0.14, "isotope": "17O", "quadrupole_coupling_size_MHz": 7.1, "highest_NQR_line_MHz": 2.12}, "O4": {"Vzz_1e21_V_per_m2": 14.3, "asymmetry": 0.07, "isotope": "17O", "quadrupole_coupling_size_MHz": 8.83, "highest_NQR_line_MHz": 2.65}, "O5": {"Vzz_1e21_V_per_m2": 7.73, "asymmetry": 0.12, "isotope": "17O", "quadrupole_coupling_size_MHz": 4.79, "highest_NQR_line_MHz": 1.43}, "O6": {"Vzz_1e21_V_per_m2": 11.4, "asymmetry": 0.09, "isotope": "17O", "quadrupole_coupling_size_MHz": 7.04, "highest_NQR_line_MHz": 2.11}, "O7": {"Vzz_1e21_V_per_m2": 14.7, "asymmetry": 0.41, "isotope": "17O", "quadrupole_coupling_size_MHz": 9.12, "highest_NQR_line_MHz": 2.65}, "O8": {"Vzz_1e21_V_per_m2": 7.0, "asymmetry": 0.06, "isotope": "17O", "quadrupole_coupling_size_MHz": 4.33, "highest_NQR_line_MHz": 1.3}, "O9": {"Vzz_1e21_V_per_m2": 11.6, "asymmetry": 0.26, "isotope": "17O", "quadrupole_coupling_size_MHz": 7.18, "highest_NQR_line_MHz": 2.13}}}, "ground_state": {"method": "r²SCAN+rVV10", "program": "dft", "energy_above_hull_meV_per_atom": 0, "magnetic_order": "none"}, "notes_on_the_results": {"notes": ["By Löwdin's projections, Re's d orbitals hold 4.63 electrons, and dxy + dx²−y² − (dxz + dyz)/2 − dz² is −0.02, with z along the axis of Vzz. These counts move charge from anions to cations, so they compare only between sites with like neighbours, and to about 0.03 electron. A positive imbalance makes Vzz more positive, but uneven p orbitals, which aren't counted, often outweigh it.", "Where the asymmetry is near 1, Vzz's sign and axis say little."]}, "run_times": {"this_property": ["r²SCAN+rVV10 single point with electric field gradients (26 atoms, 120 k-points, 800 eV cutoff): 55 s on 16 vCPUs (AMD EPYC).", "r²SCAN+rVV10 single point (26 atoms, 120 k-points): 30 s on 16 vCPUs (AMD EPYC).", "Together these used 23 vCPU-minutes."]}}